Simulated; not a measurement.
{"formula": "CsLiUI6", "space_group": "P-31c", "property": "relaxed structure and formation energy", "method": {"name": "r²SCAN+U (U = 1 eV on uranium)", "program": "dft", "known_error": "On oxides and halides of Ce and uranium in our tests, it missed measured formation enthalpies by 0.04 eV per atom on average."}, "notes": ["A learned potential took the relaxation's first steps, and DFT finished it. No distortion of lower symmetry was looked for, except any that an order of spins or orbitals brings, so the crystal may be unstable against one.", "The values with spin–orbit coupling rest on a further run, with no atom moved and the spins started along c. All the others leave it out.", "The hull is built from a list of measured and predicted phases of these elements, in the same method. Most of those were relaxed by a learned potential and then loosely by DFT, which in a few left the potential's cell as it was.", "The energies of the metals with a U, and of O₂, F₂ and Cl₂, each have a shift that is fitted to measured formation enthalpies.", "The formation energy is relative to bcc Cs, bcc Li, uranium's fitted energy and solid I₂.", "Our list of phases has no other structure of this formula, so none was compared.", "The moments on uranium are the spins alone, without the orbital moment, which opposes the spin and is usually as large or larger. The real moments on uranium, and their order, may be quite different, or they may vanish.", "Uranium has no stable isotope, so this crystal is radioactive.", "Its gap is called direct or indirect in the zone of the magnetic cell, which is twice as large as the crystal's primitive cell and folds its bands.", "The formation energy isn't corrected for spin–orbit coupling.", "In our tests on UO₂, CeO₂ and CeF₃, the gap in r²SCAN+U was about 1 to 3 eV too narrow (against the measured gaps in Chen and Kaltsoyannis, J. Phys. Chem. C 126, 11426, 2022; Lukens et al., Chemical Science, 2023; and Itoh et al., Journal of Luminescence, 2009).", "With spin–orbit coupling a gap in r²SCAN+U is usually too narrow, so it needn't be nearer the real one than the gap without.", "r²SCAN+U can choose the wrong magnetic order, or give one to a crystal that really has none."], "caution": "Some of these results are doubtful; see the notes after them.", "structure": {"cell": {"a": 7.712, "c": 17.81}, "sites": [["Cs", "2b", 0, 0, 0], ["Li", "2c", "1/3", "2/3", 0.25], ["U", "2d", "2/3", "1/3", 0.25], ["I", "12i", 0.0007, 0.3606, 0.6516]], "relaxed_in": "r²SCAN+U (U = 1 eV on uranium)", "before_relaxation": {"source": "a calculated one from the Alexandria database", "space_group": "P-31c", "cell": {"a": 7.827, "c": 17.541}, "sites": [["Cs", "2b", 0, 0, 0], ["Li", "2c", "1/3", "2/3", 0.25], ["U", "2d", "2/3", "1/3", 0.25], ["I", "12i", 0.0016, 0.3682, 0.6508]]}}, "values": {"formation_energy_eV_per_atom": -1.32, "energy_above_hull_meV_per_atom": 37, "band_gap_eV": 1.55, "gap_is_direct": true, "least_direct_gap_eV": 1.55, "density_g_per_cm3": 4.12, "volume_Å3_per_atom": 50.96, "magnetic_order": "antiferromagnetic", "kind_of_order_is_decided_in_this_method": false, "net_moment_μB_per_formula_unit": 0.0, "band_gap_with_spin_orbit_eV": 1.2, "dimensions_of_bonding": 3, "is_polar": false, "nearest_neighbours_Å": {"Li–I": 3.03, "U–I": 3.03, "Cs–I": 3.87}, "neighbours": {"Cs": "6 I at 3.87 Å [CsI₆ octahedron, angles 77 to 103°]", "Li": "6 I at 3.03 Å [LiI₆ octahedron, angles 85 to 95°]", "U": "6 I at 3.03 Å [UI₆ octahedron, angles 86 to 95°]", "I": "1 U at 3.03 Å, 1 Li at 3.03 Å and 1 Cs at 3.87 Å"}, "lowest_mixture_of_other_formulas": [{"formula": "Cs2UI6", "space_group": "Fm-3m", "share_of_atoms": 0.5, "formation_energy_eV_per_atom": -1.478, "structure_is_by_analogy": true}, {"formula": "Li2UI6", "space_group": "P-31c", "share_of_atoms": 0.5, "formation_energy_eV_per_atom": -1.235, "structure_is_from": "the Materials Project"}], "energy_above_that_mixture_meV_per_atom": 37}, "notes_on_the_results": {"notes": ["Through its 6 I, Li shares edges with 3 U. Through its 6 I, U shares edges with 3 Li. That count leaves out Cs.", "The magnetic order is undecided, since the lowest states are too close to rank with confidence. The spins lie 7.7 Å or more apart and hardly couple, so they would be paramagnetic at all but the lowest temperatures.", "Occupations of the f shells' natural orbitals, out of 1 for each spin, with U = 1 eV on uranium: U, majority 1.00 × 2, 0.18 × 2, 0.06, 0.04 × 2 and minority 0.08 × 3, 0.03 × 2, 0.02, 0.00. These 5f orbitals are found without spin–orbit coupling, which would mix them, so the real states are combinations of them.", "The electrons with a U may settle in several states, and this is the lowest that a search found in this cell.", "Its band edges weren't searched for again with spin–orbit coupling, so its gap with that may be too wide."]}, "run_times": {"relaxation_and_ground_state": ["The learned potential PET-OMat, first guess at the structure, which DFT may not use (18 atoms): 9 s on 4 vCPUs (AMD EPYC).", "r²SCAN+U single point, 6 runs (18 atoms): from 35 s (12 k-points, light settings) to 2.1 min (12 k-points, spin-polarised, light settings) on 4 vCPUs (Intel Xeon), summing to 8.3 min.", "r²SCAN+U single point, 7 runs (spin-polarised, light settings): from 24 s (36 atoms, 9 k-points) to 2.1 min (36 atoms, 16 k-points) on 16 vCPUs, summing to 6.1 min.", "r²SCAN+U search for the lowest filling of the orbitals, 2 runs (spin-polarised, light settings): 45 s (18 atoms, 4 k-points) and 2.3 min (36 atoms, 2 k-points) on 4 vCPUs (Intel Xeon).", "r²SCAN+U relaxation, 3 runs (18 atoms, spin-polarised): from 2.6 min (75 k-points, 2 steps) to 3.9 min (108 k-points, 2 steps) on 16 vCPUs (Intel Xeon), summing to 9.4 min.", "r²SCAN+U relaxation (36 atoms, 54 k-points, spin-polarised, 2 steps): 7.2 min on 32 vCPUs (Intel Xeon).", "r²SCAN+U single point with band energies, 2 runs (36 atoms, spin-polarised): 2.1 min (4 k-points, bands at 11 k-points) and 12 min (54 k-points, bands at 39 k-points) on 16 vCPUs (Intel Xeon).", "r²SCAN+U single point with band energies (36 atoms, 54 k-points, bands at 23 k-points, spin-polarised): 4.9 min on 32 vCPUs (Intel Xeon).", "r²SCAN+U+SOC single point with band energies (36 atoms, 4 k-points, bands at 11 k-points): 11 min on 32 vCPUs (AMD EPYC).", "Together these used 21 vCPU-hours."]}}